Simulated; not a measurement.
{"formula": "La3Mg7Zn4", "space_group": "C2/m", "property": "plasma frequency and Fermi velocity", "method": {"name": "r²SCAN", "program": "The DFT code and BoltzTraP2 26.3.1", "known_error": "In our tests on 28 metals, its plasma frequencies missed the measured ones by 13% in the median and were mostly too high, most of all in the magnets Fe and FeSn, at 1.7 and 2.6 times the measured."}, "notes": ["BoltzTraP2 interpolated the bands from 3692 irreducible k-points. The sums over the Fermi surface are at 300 K, without spin–orbit coupling. The plasma frequency is Drude's, unscreened. All electrons are taken to have one mean free path λ, which isn't calculated. Correlations that make electrons heavier are left out.", "These are the figures of the magnetic order that is given, and can change much with that order."], "caution": "The crystal's structure or ground state is in some doubt; see the notes after the results.", "values": {"plasma_frequency_eV": 2.57, "rms_fermi_velocity_1e5_m_per_s": 2.96, "resistivity_times_mean_free_path_1e-16_ohm_m2": 25.1, "lowest_plasma_frequency_eV": 2.07, "highest_plasma_frequency_eV": 3.12, "resistivity_times_mean_free_path_along_best_axis_1e-16_ohm_m2": 17.5, "resistivity_times_mean_free_path_along_worst_axis_1e-16_ohm_m2": 37.7, "spin_polarisation_of_current_percent": 7}, "structure": {"cell": {"a": 17.232, "b": 4.771, "c": 9.641, "beta": 123.09}, "sites": [["La", "2a", 0, 0, 0], ["La", "4i", 0.2997, 0, 0.2866], ["Mg", "2c", 0, 0, 0.5], ["Mg", "4i", 0.1598, 0, 0.4312], ["Mg", "4i", 0.3305, 0, 0.9751], ["Mg", "4i", 0.4945, 0, 0.693], ["Zn", "4i", 0.131, 0, 0.8477], ["Zn", "4i", 0.3431, 0, 0.7142]], "relaxed_in": "r²SCAN", "starting_structure": "a calculated one from the Alexandria database"}, "ground_state": {"method": "r²SCAN", "program": "dft", "energy_above_hull_meV_per_atom": 35, "magnetic_order": "ferromagnetic", "kind_of_order_is_decided_in_this_method": false}, "notes_on_the_results": {"notes": ["The plasma frequency is 3.12 eV along b, 2.39 at 16° from the normal to the bc plane and 2.07 at 16° from c, with a root mean square of 2.57.", "The resistivity times λ is 17.5 × 10⁻¹⁶ Ω m² along b, 27.9 at 7° from a and 37.7 at 7° from the normal to the ab plane, with a harmonic mean of 25.1.", "The mean plasma frequency is 1.87 eV for the majority spin and 1.75 eV for the minority spin, which add in squares. In these sums the two spins have 0.29 and 0.40 states per eV and atom, with root-mean-square velocities of 3.34 and 2.66 × 10⁵ m/s. With one relaxation time, the current's spin polarisation is 7%, in favour of the majority spin.", "The remaining notes are on the crystal's structure and ground state.", "The magnetic order is undecided, since no order with opposed spins was tried. DFT often gives a metal weak moments that the real one lacks, so this one's may not be real."]}, "run_times": {"this_property": ["r²SCAN single point with band energies, 13 runs (14 atoms, 288 k-points, spin-polarised): from 74 s (bands at 69 k-points) to 2.5 min (bands at 665 k-points) on 16 vCPUs (AMD EPYC), summing to 25 min.", "BoltzTraP2, band interpolation and Boltzmann transport, 4 runs (14 atoms): from 3 s (18 bands, 184 irreducible k-points) to 17 s (18 bands, 1,330 irreducible k-points) on 4 vCPUs (AMD EPYC), summing to 32 s.", "BoltzTraP2, band interpolation and Boltzmann transport (14 atoms, 18 bands, 3,692 irreducible k-points): 38 s on 32 vCPUs (AMD EPYC).", "Together these used 7.1 vCPU-hours."]}}